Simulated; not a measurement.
{"formula": "K2CeU2Se6", "space_group": "C2/m", "property": "refractive index and optical absorption", "method": {"name": "r²SCAN+rVV10 by independent particles, moved to HSE06's gap, without excitons, local fields, phonons or spin–orbit coupling", "program": "dft"}, "notes": ["Coordinates of k are in the reciprocal axes of the conventional cell.", "The remaining notes are on the crystal's structure and ground state.", "r²SCAN leaves the 4f electron of trivalent Ce at the Fermi level, which can make an insulator a metal. A partly filled 4f shell has several states in r²SCAN, and a calculation can end in one that is up to 0.1 eV per atom above the lowest.", "A partly filled 5f shell has several states in r²SCAN, and a calculation can end in one that is up to 0.1 eV per atom above the lowest, with another gap and another ranking of the magnetic orders.", "The ground state's moments on uranium are the spins alone, without the orbital moments that spin–orbit coupling brings. The real moments on uranium, and their order, may be quite different, or they may vanish.", "r²SCAN puts the filled 5f levels of uranium too high and the empty ones too low, so the real gap may be much wider than r²SCAN's.", "r²SCAN+rVV10 can choose the wrong magnetic order, or give one to a crystal that really has none."], "caution": "Some of these results are doubtful; see the notes after them.", "values": {"refractive_index_at_589_nm": null, "onset_of_direct_absorption_at_1_per_μm_eV": null}, "structure": {"cell": {"a": 7.365, "b": 12.881, "c": 7.978, "beta": 107.64}, "sites": [["K", "4g", 0, 0.1647, 0], ["Ce", "2c", 0, 0, 0.5], ["U", "4h", 0, 0.3343, 0.5], ["Se", "4i", 0.2728, 0, 0.2912], ["Se", "8j", 0.2383, 0.1716, 0.7061]], "relaxed_in": "r²SCAN+rVV10", "starting_structure": "a calculated one from the Alexandria database"}, "ground_state": {"method": "r²SCAN+rVV10", "program": "dft", "energy_above_hull_meV_per_atom": 23, "magnetic_order": "ferromagnetic", "kind_of_order_is_decided_in_this_method": false}, "notes_on_the_results": {"notes": ["The unshifted direct gap is under 0.15 eV. The dipoles grow as one over that gap, and a shift doesn't shrink them, so the absorption near the edge can be far too high. So none of the figures in these notes is given as a value.", "Optical spectrum by independent particles, in the DFT code with r²SCAN+rVV10, without excitons, local fields, phonons or spin–orbit coupling. Every transition is moved up by 0.32 eV, which makes the least direct gap 0.45 eV, as in HSE06. The band gap in HSE06 is 0.37 eV, and without phonons nothing is absorbed between the two.", "The transition across r²SCAN+rVV10's least direct gap, at the zone-boundary point k = (0, 1, 0.5), is weak: its Kane energy 2|p|²/m is 0.06 eV, as a mean over polarisations. No transition at that point up to 3.0 eV higher has a mean Kane energy of 1 eV. But absorption is strong just above that gap, from transitions at other k-points, so this one doesn't describe the edge, which is given no Kane energy.", "Averaged over polarisations, absorption reaches 1 per μm (10⁴ cm⁻¹) at 0.45 eV, which is 0.08 eV above the band gap of 0.37 eV, and 10 per μm at 0.55 eV. At 589 nm (2.10 eV) it is 4.0 per μm.", "Some polarisation reaches 1 per μm at 0.45 eV, and at 1.41 eV all of them do, a spread of 0.96 eV. The first polarisation lies at 39° from b and the last nearly perpendicular to the ab plane, 83° apart.", "Up to 7 eV, the mean ε₂, smoothed by 0.1 eV, has peaks of 13 at 0.6 eV, 2.2 at 1.6 eV and 6.7 at 4.1 eV.", "With the ions held, the mean permittivity is 10.62 in the static limit, for a long-wave index of 3.26 and a birefringence of 2.053. At 589 nm the mean refractive index is 2.24 (2.16 at 30° from b, 2.28 at 4° from c and 2.29 at 33° from a), with a birefringence of 0.134. That photon's energy lies above the direct gap, so the index there is the real part of a complex one, and can change fast with the wavelength. The mean index rises by 0.2849 from 656 to 486 nm, for an Abbe number of 4.4, which doesn't count, since the crystal absorbs at or near those wavelengths.", "Sunlight (AM1.5G) offers 67.4 mA/cm² above the band gap of 0.37 eV, of which a film 500 nm thick on a mirror, with no reflection at its front, absorbs 64.9 by direct transitions. With only the radiative loss of a perfect absorber with that gap, the film's efficiency would be 7.7%.", "The shift exceeds the gap that it corrects, so the strength of the absorption near the edge is uncertain. In a magnet one shift for all transitions is crude, and those within an ion's own shell, which colour many such crystals, are missing. Its magnetic order, with its orbitals, has less symmetry than the given structure, and so adds to any difference between polarisations. Domains, or warmth, would average that part out. With uranium, spin–orbit coupling could lower the edge by anything from almost nothing to about 1.2 eV, and no value from this spectrum is corrected for that. If p, d or f levels of uranium form a band edge, spin–orbit coupling mixes them, which can brighten a weak or forbidden transition, though not one that parity forbids, and can shrink the spread between polarisations. r²SCAN+rVV10 misplaces the f levels of Ce and uranium, so the transitions from or to them are unreliable.", "The remaining notes are on the crystal's structure and ground state.", "The magnetic order is undecided, since an order that lay near or below parallel spins in rougher runs has no final run on this structure.", "A distortion to a lower symmetry strains the crystal by up to 0.4% and shifts atoms by up to 0.02 Å, which is averaged out in the structure that is given."], "on_the_method": {"known_error": "Our tests don't cover a spectrum that fails its checks."}}, "run_times": {"this_property": ["HSE06 single point with band energies, with its SCF unconverged (11 atoms, 3×3×3 k-mesh, bands at 9 k-points, spin-polarised): 2.0 min on 16 vCPUs (Intel Xeon).", "HSE06 single point with band energies, 3 runs (11 atoms, 3×3×3 k-mesh, spin-polarised): from 9.7 min to 38 min (both of those: bands at 9 k-points) on 16 vCPUs, summing to 83 min.", "PBEsol+U single point, 2 runs (11 atoms, 8 k-points, spin-polarised): 52 s to 5.1 min each on 4 vCPUs (Intel Xeon).", "PBEsol+U search for the lowest filling of the orbitals (11 atoms, 8 k-points, spin-polarised, light settings): 5.2 min on 4 vCPUs (Intel Xeon).", "r²SCAN+rVV10 single point with independent-particle optics, with its SCF unconverged, 4 runs (11 atoms, 294 k-points, spin-polarised): from 8.4 min (1 k-point for the optics, 51 empty bands) to 23 min (99 empty bands) on 16 vCPUs, summing to 51 min.", "r²SCAN+rVV10 single point with independent-particle optics, 2 runs (11 atoms, 294 k-points, spin-polarised): 21 min (1 k-point for the optics, 51 empty bands) and 42 min (99 empty bands, k·p interpolation between the k-points) on 32 vCPUs (Intel Xeon).", "Together these used 71 vCPU-hours."]}}